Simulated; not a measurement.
{"property": "core-level binding energies and their shifts (XPS)", "surface": "4H-SiC(0001), with one OH on each top Si atom", "species": "What this step leaves on the surface.", "step": "First ligand exchange, on 4H-SiC(0001), with one OH on each top Si atom: Ti(NMe₂)₄ binds at O–H and loses NMe₂ as HNMe₂", "equation": "O–H* + Ti(NMe₂)₄ → O–Ti(NMe₂)₃* + HNMe₂", "notation": "A star marks what is bound to the surface. NMe₂ is dimethylamido.", "molecules": ["Ti(NMe₂)₄, tetrakis(dimethylamido)titanium (TDMAT)", "HNMe₂, dimethylamine"], "structure_from": "r²SCAN+rVV10 in our DFT code relaxed it, after a search with a learned potential. In that functional the step's energy is -1.03 eV, where a negative one is downhill. That doesn't show that the step occurs, and the product may have lower forms.", "series": ["Core levels after a step on several surfaces: Ti(NMe₂)₄ binds at X–H and loses NMe₂ as HNMe₂, changing the surface", "Core levels after a step on 4H-SiC(0001), with one OH on each top Si atom: M(NMe₂)₄ binds at O–H and loses NMe₂ as HNMe₂, changing the central atom M", "Core levels after a step on 4H-SiC(0001), with one OH on each top Si atom: TiL₄ binds at O–H and loses L as HL, changing the ligand L"], "slab": "The slab was cut from the bulk crystal, with 4 bilayers and an H-capped back. The lowest bilayer and its H are held. The best arrangements from annealing with the learned potential PET-MAD-S were at most 0.01 eV lower in DFT. Here its cell has 54 C, 48 Si, 12 O, 41 H, Ti and 3 N in all, on 0.98 nm², which makes 1.02 of the added species per nm². The full, ordered layer is an idealised ending. It ends on a hexagonally stacked bilayer, which is one of this polytype's two sorts of terrace.", "definition": "A binding energy is the energy that takes one electron out of that atom's core shell, with the other electrons relaxed and the nuclei held, as in the main line of an X-ray photoelectron spectrum (XPS). It counts from the clean face's vacuum level, with the substrate's own lines held where they are on the clean face, as spectra are aligned in practice. A measured spectrum counts from the sample's Fermi level, and so lies several eV lower, so it's the distances between the lines here, the substrate's included, that compare with one. A shift is this line less the other, so that a positive one is a higher binding energy. Its initial-state part is the change in the depth of the shell's Kohn–Sham level without a hole, and its final-state part is the rest, which is negative where the hole is better screened. Satellites, multiplets and vibrations are left out.", "method": "Plane-wave PAW DFT in VASP 6.6.1, in r²SCAN, HSE06 and PBEsol, all on that one structure, with a cutoff of 450 eV, real-space projectors, Gaussian smearing of 0.05 eV, the Γ point, and the Coulomb kernel cut off across the vacuum. The PAW files are C, Si_GW, O, H, Ti_sv and N_GW. Each energy is the difference of two self-consistent total energies, with and without the hole (ΔSCF). The hole is spherical and has no spin, and the rest of the core is frozen. The runs have no spin. The electron leaves the slab. Our own classical correction turns the thin slab, with a hole in every cell, into a thick solid with one hole. It treats the hole as a charge in a layered dielectric (after Komsa and Pasquarello, Phys. Rev. Lett. 110, 095505, 2013), whose permittivity is the slab's own answer to a field in r²SCAN. With a hole the bands' fillings are held, with few or no empty bands, so VASP's warnings of too few bands and of their order are expected. The energy is minimised until a step gains under 3 meV, or for at most 16 steps (twice, if those still gain over 30), in PBEsol from the ground state's orbitals, and then in each other functional from the last one's. That aims at the state which grows out of the ground state, though where the hole pulls an empty level down, electrons can drift into it. Charges are Bader's, from critic2, and count the hole's own. They're only a rough guide to a shift, since a hole makes its atom's basin swell, and the border between two atoms of one element moves easily. So a species' gain of Bader electrons overstates what the hole draws from the slab, most of all where its atom is bonded to the surface. A bond here is a distance within about 0.4 Å of the sum of two covalent radii.", "scale": "The calculation gives only differences, so each functional is made to match one measured line of each element, which no shift depends on: Ti 2p3/2 at 453.8 eV from the Fermi level in titanium (as given by the X-Ray Data Booklet), with HSE06 made to match r²SCAN on TiCl4 gas instead; N 1s at 405.52 eV in NH3 gas (as given by Jana and Herbert, 2023); C 1s at 290.84 eV in CH4 gas (as given by Wang and Chong, 2025); O 1s at 539.9 eV in H2O gas (as given by Ozaki et al., 2016); Si 2p3/2 at 107.1 eV in SiH4 gas (our estimate from the 107.3 eV that Ozaki et al., 2016 give for Si 2p, which we take for the doublet's centre). ", "known_errors": "Our lab check was on bare and ended faces of Si, Ge, diamond and SiC, small organic molecules on Si and Ge, and bare III–V faces. r²SCAN missed 31 measured shifts between two lines of one element in one sample by 0.12 eV on average, or 25% of their mean size (HSE06 by 0.12 eV and PBEsol by 0.14 eV), and by 0.6 at most, and had the right sign in 24 of the 25 of 0.2 eV or more. It missed 6 distances between lines of unlike elements by 0.17 eV on average, or 0.06% (HSE06 by 0.16 eV and PBEsol by 0.24 eV), and by 0.3 at most. In a change of those from one species or surface to another it missed by 0.23 eV, or 25% of the changes' mean size. That met our own marks. It had no case like this one, with such a species on this sort of substrate, so these values' errors may be larger. A transition metal's own line in a compound is less sure: r²SCAN missed 6 measured shifts of Ti, Cr, Fe and Co between gases by 0.45 eV on average, or 18% (HSE06 by 0.30 eV). The scale of Ti is set in a metallic crystal, and carries over to other materials less well. On such scales r²SCAN's binding energies of gases were off from measurements by -0.1 to +0.1 eV for Sn, -1.2 to -0.3 eV for Ti, -1.1 to -0.3 eV for Cr, +0.3 to +0.4 eV for Fe and +0.2 to +0.9 eV for Co (at most 0.3%), and no other element was tested. A distance between such a line and another element's has that error too, and shifts between like compounds should be surer. On the molecules by which we chose the PAW files, r²SCAN's shifts differed on average from those of all-electron PySCF, whose whole core relaxes, by 0.09 eV for Ti (3%; 3 molecules; 0.10 eV in the final-state part alone), 0.04 eV for N (1%; 8 molecules; 0.02 eV in the final-state part alone), 0.05 eV for C (1%; 10 molecules; 0.03 eV in the final-state part alone), 0.03 eV for O (2%; 8 molecules; 0.05 eV in the final-state part alone) and 0.18 eV for Si (7%; 6 molecules; 0.11 eV in the final-state part alone). In tests on a few insulators and semiconductors, a line moved by 0.03 eV on average and 0.16 at most with the holes twice as far apart, at the same coverage (21 holes, in PBEsol); by 0.03 eV on average and 0.10 at most with a thicker slab (9 holes, in PBEsol); by 0.01 eV on average and 0.08 at most with a finer k-mesh (15 holes, in PBEsol); by 0.03 eV on average and 0.13 at most with a cutoff of 600 eV and exact projectors (9 holes, in r²SCAN). Between our thin slabs of one compound, the distance of the substrate's own lines from each other varies by up to about 0.4 eV (0.7 in SrTiO₃). No shift of a surface species from a free molecule was checked against measurements, and such a one also has the error of the face's vacuum level. The lines are for this coverage, and include the field of the species in the other cells. In three PBEsol tests outside metals, a quarter of the coverage moved a line by 0.14 to 0.37 eV, or 14 to 27% of the species' change to the vacuum level. A line also depends on its structure: bonds 0.02 Å shorter moved one molecule's Hf 4f by 0.22 eV.", "substrate": {"about": "Its own lines are of a hole on one atom near the clean slab's middle, which is only 6 Å under its outermost atoms, moved by their initial-state shifts to the mean of that element's atoms there.", "binding_energy_eV": {"Si 2p3/2": {"r²SCAN": 105.33, "HSE06": 105.47, "PBEsol": 105.29}, "C 1s": {"r²SCAN": 287.65, "HSE06": 287.85, "PBEsol": 287.87}}, "electronic_permittivity_in_the_slab's_middle_in_r²SCAN": 6.5, "change_of_the_vacuum_level_from_the_clean_face's_in_r²SCAN_eV": -0.77}, "lines": [{"line": "Ti 2p3/2", "atom": "Ti1", "which_is": "Ti in C6H18N3Ti, bonded to 3 N, and to O of the surface", "atoms_like_it_with_itself": 1, "bond_lengths_ang": {"N": [1.9, 1.92, 1.94], "surface O": [1.87]}, "height_over_the_clean_face's_outermost_heavy_atom_ang": 1.9, "binding_energy_eV": {"r²SCAN": 461.25, "HSE06": 461.3, "PBEsol": 460.94}, "shifts": [{"from": "free Ti(NMe2)4's Ti bonded to 4 N", "eV": {"r²SCAN": 0.68, "HSE06": 0.74, "PBEsol": 0.63}, "initial-state_part_in_r²SCAN_eV": 1.59, "final-state_part_in_r²SCAN_eV": -0.91}], "in_r²SCAN": {"bader_charge_without_and_with_the_hole_e": [2.1, 1.84], "species'_gain_of_bader_electrons_with_the_hole": 0.28, "correction_for_the_hole's_images_already_included_eV": 3.97}}, {"line": "N 1s", "atom": "N2", "which_is": "N in C6H18N3Ti, bonded to 2 C and Ti", "atoms_like_it_with_itself": 3, "bond_lengths_ang": {"C": [1.45, 1.45], "Ti": [1.92]}, "height_over_the_clean_face's_outermost_heavy_atom_ang": 2.6, "binding_energy_eV": {"r²SCAN": 402.8, "HSE06": 402.86, "PBEsol": 402.95}, "shifts": [{"from": "free Ti(NMe2)4's N bonded to 2 C and Ti", "eV": {"r²SCAN": -0.04, "HSE06": -0.03, "PBEsol": -0.05}, "initial-state_part_in_r²SCAN_eV": 0.98, "final-state_part_in_r²SCAN_eV": -1.02}], "in_r²SCAN": {"bader_charge_without_and_with_the_hole_e": [-1.25, -1.18], "species'_gain_of_bader_electrons_with_the_hole": 0.16, "range_of_the_like_atoms'_initial-state_shifts_from_this_one_eV": [-0.02, 0.14], "correction_for_the_hole's_images_already_included_eV": 3.98}}, {"line": "C 1s", "atom": "C3", "which_is": "C in C6H18N3Ti, bonded to 3 H and N", "atoms_like_it_with_itself": 6, "bond_lengths_ang": {"H": [1.09, 1.1, 1.1], "N": [1.45]}, "height_over_the_clean_face's_outermost_heavy_atom_ang": 2.8, "binding_energy_eV": {"r²SCAN": 290.45, "HSE06": 290.49, "PBEsol": 290.42}, "shifts": [{"from": "the substrate's own line", "eV": {"r²SCAN": 2.8, "HSE06": 2.64, "PBEsol": 2.55}, "initial-state_part_in_r²SCAN_eV": 1.04, "final-state_part_in_r²SCAN_eV": 1.76}, {"from": "free Ti(NMe2)4's C bonded to 3 H and N (the mean of 8 such atoms, at 290.83 eV in r²SCAN, which lie from 290.77 to 290.88)", "eV": {"r²SCAN": -0.37, "HSE06": -0.36, "PBEsol": -0.38}, "initial-state_part_in_r²SCAN_eV": 0.67, "final-state_part_in_r²SCAN_eV": -1.04}], "in_r²SCAN": {"bader_charge_without_and_with_the_hole_e": [0.39, -0.76], "species'_gain_of_bader_electrons_with_the_hole": 0.12, "range_of_the_like_atoms'_initial-state_shifts_from_this_one_eV": [-0.11, 0.18], "correction_for_the_hole's_images_already_included_eV": 4.0}}, {"line": "O 1s", "atom": "O4", "which_is": "surface O bonded to Si, and to Ti of the species", "atoms_like_it_with_itself": 1, "bond_lengths_ang": {"Si": [1.62], "species Ti": [1.87]}, "height_over_the_clean_face's_outermost_heavy_atom_ang": 0.0, "binding_energy_eV": {"r²SCAN": 535.08, "HSE06": 535.09, "PBEsol": 535.1}, "in_r²SCAN": {"bader_charge_without_and_with_the_hole_e": [-1.46, -0.87], "correction_for_the_hole's_images_already_included_eV": 3.65}}], "agreement_of_the_functionals": {"shifts_whose_sign_they_agree_on": 3, "shifts_whose_sign_they_disagree_on": 0, "other_shifts_within_0.1_eV_of_zero_in_one_or_more": 1, "their_mean_span": "0.10 eV, or 10% of the shifts' mean size"}, "clean_face's_top_atoms'_binding_energies_in_r²SCAN_eV": ["O bonded to H and Si, 0.0 Å deep: 536.83", "C bonded to 4 Si, 2.3 Å deep: 287.61"], "structure": {"about": "In Å, with z along the outward normal. The atoms with lines are numbered, and the rest of the species and the slab's nearest atoms follow.", "cell_ang": [[10.652, 0.0, 0.0], [-5.326, 9.225, 0.0], [0.0, 0.0, 26.0]], "atoms": ["Ti1 0.00 0.00 0.00", "N2 0.05 1.79 0.69", "C3 1.23 2.61 0.84", "O4 -0.01 0.05 -1.87", "C -1.27 -1.29 2.26", "N -1.49 -0.68 0.96", "C -2.90 -0.44 0.72", "H -1.67 -2.31 2.29", "H -0.21 -1.32 2.51", "H -1.78 -0.71 3.04", "H -3.05 0.15 -0.18", "H -3.34 0.10 1.57", "H -3.45 -1.39 0.62", "C 1.46 -2.38 0.88", "N 1.59 -0.98 0.52", "C 2.90 -0.47 0.90", "H 0.48 -2.77 0.61", "H 1.62 -2.53 1.96", "H 2.21 -2.98 0.35", "H 3.12 0.47 0.39", "H 2.97 -0.31 1.99", "H 3.68 -1.19 0.62", "C -1.11 2.48 1.25", "H -2.02 1.92 1.07", "H -1.00 2.63 2.33", "H -1.22 3.47 0.78", "H 2.11 2.13 0.43", "H 1.11 3.58 0.34", "H 1.43 2.81 1.91", "Si -0.02 0.04 -3.50", "H 2.15 -1.23 -1.31", "H 7.13 -1.25 -1.57", "H 1.98 2.26 -1.61", "H 1.91 -4.15 -1.54", "O -2.61 1.69 -1.91", "H -0.54 2.59 -1.46", "H -3.39 2.15 -1.55", "O 7.98 -1.52 -1.94", "O 2.73 1.72 -1.92", "H 4.58 -0.51 -1.57", "O 0.14 3.08 -1.94", "H -0.74 -3.45 -1.52", "O 0.09 -3.13 -1.91", "H -3.37 -4.05 -1.55", "O 2.87 -1.45 -1.93", "O 2.74 -4.50 -1.92", "O 5.38 -0.07 -1.92", "C 1.76 0.05 -4.16", "C -0.90 1.57 -4.17", "C -0.90 -1.50 -4.15", "O -2.59 -4.49 -1.93", "H 4.62 -3.50 -1.54", "H 4.62 2.63 -1.53"]}, "run_times": ["the ground state of a slab in VASP, in PBEsol and then r²SCAN and then HSE06, with its answer to a field (159 atoms): 1,238 s on 16 vCPUs (AMD EPYC).", "a core hole of a slab in VASP, in PBEsol and then r²SCAN and then HSE06, 4 runs (159 atoms): 667 to 868 s each on 16 vCPUs (AMD EPYC, Intel Xeon)."]}